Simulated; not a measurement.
{"property": "binding of a point defect to a dislocation", "host": "SiC", "host_structure": "zinc-blende", "dislocation": "30° Shockley partial", "burgers_vector": "1/6⟨112⟩, 1.78 Å long", "line": "⟨110⟩", "glide_plane": "{111}", "core": "C core", "form": "glide set, with its core atoms paired along the line", "defect": "interstitial C", "series": ["Interstitials at the 30° Shockley partial (C core) in 3C-SiC, by defect", "Interstitial C at the dislocations of 3C-SiC, by dislocation"], "definition": "The defect's energy in the perfect crystal less that at its best place found at the core, each over the same cell without it, so that a positive value means attraction. The defect is defined by the atoms added and removed, and may take any shape. The main value has the Fermi level at the middle of each method's own gap, and on each side the charge that HSE06 makes stable there, among those found. The cores' own bands keep their filling.", "cell": "A periodic cell of 576 atoms, 12.3 Å long along the line, has two straight dislocations of opposite sign, joined by a ribbon of intrinsic stacking fault. Each lies 15 Å from the nearest other, and the cell was strained to cancel its mean stress, except along the line. The two cores are chemically unlike. One dislocation takes the defect.", "method": "Plane-wave PAW DFT in our DFT code, at 0 K, with no vibrations or spin–orbit coupling. Every run has a cutoff of 330 eV (the middle of its fade, and below the program's default for many elements) and Gaussian smearing of 0.01 eV. r²SCAN relaxed the structures, at its own lattice. The values in HSE06 and a dielectric-dependent r²SCAN hybrid (15.3% exact exchange, which is 1/ε∞ in r²SCAN) are single points on those. Each supercell's energy follows our DFT code's search for lower electronic states, magnetic ones included. The reference is a perfect supercell of 576 atoms with the same length along the line. Forces are under 0.02 eV/Å, at the k-point (¼, ¼, ¼). Charged cells have Kumagai and Oba's correction, with r²SCAN's static permittivity (a mean of 9.8), and the two cells are aligned by the potential at the atoms farthest from the cores. A charge counts only where our own test finds its carriers bound to the defect, and not spread through the cell or along a core. A carrier that only a hybrid's own relaxation would trap is missed.", "search": "At the core the learned potential PET-MAD made 96 relaxations, from unlike hollows and other places and from random leaps. At each charge of the main search another learned potential relaxed 76 starts. In 208 more in all, the interstitial had changed places with a near atom. DFT relaxed 35 structures: the lowest of those, and at other charges its own lowest and some with a bond opened. The perfect crystal was searched likewise, with 10 in DFT.", "known_errors": "This kind of calculation missed its small check against measurements. In Si, r²SCAN binds neutral O 44% and neutral B 90% more strongly than measured, and neutral Au 53% more weakly, though measurements average over sites. A weaker check of sites, mostly against images of nitride alloys, passed with 9 of 10: in eight cases in GaN, AlN and diamond (four from one experiment) r²SCAN puts the solute on the observed side of the core, as its size alone would, and in GaN it picks the dislocation that gathers more Al, but not the one that gathers more Mg. Binding energies in other hosts, and the charge levels, are unchecked. In 15 repeats, a cell with 1.8 times the atoms changed r²SCAN's binding by 0.025 eV (3%) on average, and by up to 0.08 eV (20%) for a charged dopant in GaAs. In 5, a longer line changed it by 0.016 eV (1%) on average. In 29 random cases, two searches from different seeds, one twice as wide and neither with exchanges of atoms, gave main values within 0.05 eV in 25. For a vacancy and an interstitial in SiC they differed by 0.6 and 0.7 eV (19 and 66%). In 6 cases the energy at some charge differed by over 0.1 eV, so the other charges and the levels are less sure. On 67 bindings in 14 semiconductors, r²SCAN in VASP differed by 0.024 eV (2%) on average, and at most by 0.18 eV (43%), for Cu in InP. That leaves out five in which VASP ended in another spin state, and those in which it gave no value. In 58 tests of r²SCAN, PBEsol and RPBE on small cells, these settings gave forces within 0.5% of those at 600 eV with the default cores.", "doubts": ["Some of these results are doubtful; see the notes after them."], "charge": {"at_the_core": 1, "in_the_perfect_crystal": 1}, "binding_energy_eV": {"r²SCAN": 4.67, "HSE06": 4.65, "dielectric-dependent r²SCAN hybrid": 4.79}, "agreement": "All find attraction. They span 0.14 eV, or 3% of their mean size.", "by_charge": {"+2": {"r²SCAN at the core": "a central C with 2 C at 1.30–1.31 Å, 0.0 μB, but not stable while the clean core is neutral, so the core itself may hold these carriers", "r²SCAN in the perfect crystal": "2 C at 0.62–0.65 Å from the defect's middle, 0.0 μB"}, "+1": {"r²SCAN at the core": "1 Si + 3 C at 0.68–2.04 Å from the defect's middle, 1.0 μB", "r²SCAN in the perfect crystal": "2 C at 0.65–0.67 Å from the defect's middle, 1.0 μB", "binding_eV": {"r²SCAN": 4.67, "HSE06": 4.65}}, "0": {"r²SCAN at the core": "1 Si + 3 C at 0.70–2.04 Å from the defect's middle, 0.0 μB", "r²SCAN in the perfect crystal": "2 C at 0.69 Å from the defect's middle, 2.0 μB", "binding_eV": {"r²SCAN": 5.03, "HSE06": 5.08}}, "−1": {"r²SCAN at the core": "1 Si + 3 C at 0.78–2.04 Å from the defect's middle, 1.0 μB, but not stable while the clean core is neutral, so the core itself may hold these carriers", "r²SCAN in the perfect crystal": "not calculated"}, "−2": {"r²SCAN at the core": "1 Si + 3 C at 0.78–2.06 Å from the defect's middle, 0.0 μB, but not stable while the clean core is neutral, so the core itself may hold these carriers", "r²SCAN in the perfect crystal": "leaves electrons in a band"}}, "charge_levels": {"about": "Transitions between the charges that count, in eV above the perfect crystal's valence edge, so with no shallow, hydrogen-like ones. HSE06 has only the charges that r²SCAN makes stable in or near its gap, at the core or in the crystal. The core's are given only within the window in which the clean core stays neutral, as judged by the clean array's bands and by opening a bond to trap two carriers.", "r²SCAN": {"crystal's_gap": 1.72, "in_the_perfect_crystal": {"+2/+1": 0.69, "+1/0": 1.31}, "window": [0.49, 1.72], "at_the_core": {"+1/0": 0.95}, "binding_eV_with_the_Fermi_level_at_the_window's_ends": [4.47, 5.03]}, "HSE06": {"crystal's_gap": 2.23, "in_the_perfect_crystal": {"+2/+1": 1.03, "+1/0": 1.74}, "window": [0.53, 2.23], "at_the_core": {"+1/0": 1.31}, "binding_eV_with_the_Fermi_level_at_the_window's_ends": [4.15, 5.08]}}, "by_place": {"about": "r²SCAN's binding at each unlike place that it relaxed, with the charge 0 there and in the perfect crystal.", "columns": ["x from the core's middle (Å)", "y", "the clean site's volume (% over the crystal's)", "nearest atoms", "binding (eV)"], "rows": [[0.6, -0.2, 1.9, "1 Si + 3 C at 0.70–2.04 Å from the defect's middle, with 0 μB, for 2 in the crystal", 5.03], [0.7, -0.1, 1.9, "1 Si + 2 C at 0.67–1.96 Å from the defect's middle, with 0 μB, for 2 in the crystal", 4.8], [-1.0, -0.1, 2.7, "1 Si + 2 C at 0.67–1.98 Å from the defect's middle, with 0 μB, for 2 in the crystal", 4.75], [-1.1, -0.3, 3.9, "3 C + 1 Si at 0.74–1.86 Å from the defect's middle, with 0 μB, for 2 in the crystal", 4.22], [0.8, -0.2, 1.7, "3 C + 1 Si at 0.44–2.00 Å from the defect's middle, with 0 μB, for 2 in the crystal", 3.97], [0.0, 0.0, -0.3, "a central C with 2 C + 1 Si at 1.41–1.98 Å, with 0 μB, for 2 in the crystal", 3.77], [-0.5, -0.9, -1.8, "a central C with 2 C + 1 Si at 1.44–2.09 Å, with 0 μB, for 2 in the crystal", 3.59]]}, "structures_in_r²SCAN": {"about": "Of the main states. Atoms are given in Å from the middle of the defect, with z along the line, and at the core y normal to {111}. The crystal's nearest neighbours are 1.89 Å apart. An interstitial's clean site is the six nearest atoms of the clean cell.", "clean_core": {"period_ang": 6.16, "in_6.16_ang_of_line": {"rings_of_3_4_5_or_7_atoms": {"5": 3}, "atoms_without_their_four_usual_neighbours": {"C bonded to 1 C and 3 Si": 2}}, "shortest_and_longest_bonds_ang": {"Si–C": [1.81, 1.98], "C–C": [1.74, 1.74]}, "least_and_greatest_bond_angle_deg": [89, 128]}, "at_the_core": {"ang_from_the_core's_middle": 0.6, "side": "level with its middle", "clean_site's_Voronoi_volume_percent_over_the_crystal's": 1.9, "electron's_potential_energy_at_the_clean_site_over_the_far_atoms'_eV": -0.29, "nearest_atoms": "1 Si + 3 C at 0.68–2.04 Å from the defect's middle", "host_atoms_that_moved_over_0.3_bonds": 3, "moment_added_to_the_cell_muB": 1.0, "charge_correction_eV": 0.09, "atoms": ["Si 0.49 0.46 0.16", "C -0.63 -0.19 -1.33", "C 0.41 -0.23 1.84", "C 1.90 -0.22 -0.71", "C 0.58 2.30 0.54", "Si 0.89 0.44 -2.24", "C -0.81 -0.27 2.49", "Si -0.72 -2.07 -1.63", "Si -2.32 0.48 -1.36", "C 0.17 -2.75 -0.16", "Si -0.69 -2.29 1.45", "Si 1.91 -2.08 -0.39", "Si -2.45 0.43 1.81", "C 1.67 -0.34 2.63", "Si -0.33 2.98 -1.01", "C -3.21 -0.19 0.17"]}, "in_the_perfect_crystal": {"nearest_atoms": "2 C at 0.65–0.67 Å from the defect's middle", "host_atoms_that_moved_over_0.3_bonds": 1, "moment_added_to_the_cell_muB": 1.0, "charge_correction_eV": 0.1, "atoms": ["C 0.53 -0.37 0.00", "C -0.54 0.38 0.00", "Si 0.08 -2.14 -0.05", "Si 2.05 0.64 0.06", "Si -1.05 0.81 1.70", "Si -1.11 0.72 -1.70", "C -1.76 -2.50 -0.02", "C 1.77 2.49 0.02", "C -0.01 0.03 3.06", "C -0.03 0.00 -3.06", "C 0.92 -2.56 1.56", "C 2.72 -0.01 -1.56", "C -0.93 2.57 -1.56", "C -2.74 0.02 1.56", "C 0.93 -2.61 -1.62", "C 2.77 -0.01 1.62", "C -0.93 2.64 1.59", "C -2.80 0.00 -1.60"]}}, "notes_on_the_results": {"doubts": ["Atoms over two bonds from the defect moved by up to 0.7 Å, so the core has shifted or been rebuilt, and the value holds for one defect in each 12 Å of line."]}, "run_times": ["r²SCAN relaxation of the host alone in the dipole's cell, with a search for lower electronic states, in our DFT code (576 atoms): 290 s on 16 vCPUs (AMD EPYC).", "a search of a defect's sites and shapes, with the learned potential PET-MAD, 2 runs (576 atoms): 367 to 443 s each on 16 vCPUs (Intel Xeon).", "r²SCAN relaxation of the defect in the dipole's cell, with a search for lower electronic states, in our DFT code, 35 runs (577 atoms): 19 to 72 s each on one H100.", "relaxations with a learned potential, and not DFT, 16 runs (577 atoms): 7 to 35 s each on one shared H100.", "HSE06 single point of the defect in the dipole's cell, with a search for lower electronic states, in our DFT code, 4 runs (577 atoms): 29 to 32 s each on one H100.", "HSE06 single point of the host alone in the dipole's cell, with a search for lower electronic states, in our DFT code (576 atoms): 27 s on one H200.", "r²SCAN relaxation of carriers that the clean core traps, in the dipole's cell, with a search for lower electronic states, in our DFT code, 2 runs (576 atoms): 24 to 25 s each on one H100.", "HSE06 single point of carriers that the clean core traps, in the dipole's cell, with a search for lower electronic states, in our DFT code (576 atoms): 36 s on one H100.", "dielectric-dependent r²SCAN hybrid single point of the defect in the dipole's cell, with a search for lower electronic states, in our DFT code (577 atoms): 39 s on one H100.", "dielectric-dependent r²SCAN hybrid single point of the host alone in the dipole's cell, with a search for lower electronic states, in our DFT code (576 atoms): 38 s on one H200.", "r²SCAN relaxation of the host alone in the perfect supercell, with a search for lower electronic states, in our DFT code (576 atoms): 245 s on 16 vCPUs (AMD EPYC).", "r²SCAN relaxation of the defect in the perfect supercell, with a search for lower electronic states, in our DFT code, 10 runs (577 atoms): 18 to 110 s each on one H100.", "HSE06 single point of the defect in the perfect supercell, with a search for lower electronic states, in our DFT code, 3 runs (577 atoms): 29 to 35 s each on one H100.", "HSE06 single point of the host alone in the perfect supercell, with a search for lower electronic states, in our DFT code (576 atoms): 29 s on one H200.", "dielectric-dependent r²SCAN hybrid single point of the defect in the perfect supercell, with a search for lower electronic states, in our DFT code (577 atoms): 46 s on one H100.", "dielectric-dependent r²SCAN hybrid single point of the host alone in the perfect supercell, with a search for lower electronic states, in our DFT code (576 atoms): 36 s on one H200."]}